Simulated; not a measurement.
{"formula": "Ni4GaAl3", "space_group": "R3", "property": "Bader charges", "method": {"name": "r²SCAN, with Bader's analysis of the density", "program": "our DFT code", "known_error": "In our tests on over 100 crystals, our DFT code's and VASP's mean charges of an element differed by 0.01 e in the median, and by about 0.3 e at most, in perchlorates, where our DFT code's match a calculation with all the electrons."}, "notes": ["Sites are numbered by element in the order of the structure's list, and are given only where an element's atoms differ by 0.05 e or more.", "A Bader charge is not an oxidation state: in a salt it's usually smaller, and in an alloy it also counts how the atoms share the space.", "Our own script averages the atoms' charges, and gives any maximum of the density on a bond between two like atoms of a non-metal or metalloid to those atoms.", "Electrons between the atoms, as in an electride, count as an atom's unless the density has a maximum there."], "caution": "The crystal's structure or ground state is in some doubt; see the notes after the results.", "values": {"mean_charges_e": {"Ni": -1.46, "Ga": 0.16, "Al": 1.89}, "charges_of_unlike_sites_e": {"Ni1": -1.58, "Ni2": -1.42}, "mean_basin_volumes_Å3": {"Ni": 16.5, "Ga": 12.6, "Al": 5.8}}, "structure": {"cell": {"a": 6.488, "c": 7.921}, "sites": [["Ni", "3a", 0, 0, 0], ["Ni", "9b", 0.0263, 0.7636, 0.4723], ["Ga", "3a", 0, 0, 0.6983], ["Al", "9b", 0.1049, 0.3972, 0.9053]], "relaxed_in": "r²SCAN", "starting_structure": "a calculated one from the Open Quantum Materials Database"}, "ground_state": {"method": "r²SCAN", "program": "our DFT code", "energy_above_hull_meV_per_atom": 27, "magnetic_order": "none"}, "notes_on_the_results": {"notes": ["The remaining notes are on the crystal's structure and ground state.", "Another structure of this formula, one from Alexandria in space group P4/mmm, lies 19 meV per atom below the crystal."]}, "run_times": {"this_property": ["Our DFT code, r²SCAN single point with Bader charges (8 atoms, 1,024 k-points): 95 s on 4 vCPUs (Intel Xeon)."]}}